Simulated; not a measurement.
{"formula": "NaZnSb", "space_group": "P4/nmm", "property": "phonon-limited electrical resistivity", "method": {"name": "An attempt at harmonic phonons and their coupling to the electrons by linear response in PBEsol, with spin–orbit coupling, and then at the Boltzmann equation, whose result our own script scales to the converged plasma energy", "program": "dft"}, "notes": ["The second relaxation has no spin–orbit coupling.", "It's in PBEsol since we don't run r²SCAN's linear response with spin–orbit coupling.", "The remaining notes are on the crystal's structure and ground state.", "A real form can lie above another if it is made at high pressure or temperature. DFT can also misrank two forms, as r²SCAN puts rutile above anatase, and hcp Co above bcc."], "caution": "Some of these results are doubtful; see the notes after them.", "structure": {"origin_choice": 2, "cell": {"a": 4.42, "c": 7.443}, "sites": [["Na", "2c", 0.25, 0.25, 0.3434], ["Zn", "2a", 0.75, 0.25, 0], ["Sb", "2c", 0.25, 0.25, 0.7778]], "relaxed_in": "r²SCAN", "starting_structure": "a measured one from the Crystallography Open Database"}, "values": {"resistivity_300K_microohm_cm": null}, "ground_state": {"method": "r²SCAN", "program": "dft", "energy_above_hull_meV_per_atom": 9, "magnetic_order": "none"}, "notes_on_the_results": {"notes": ["No value is given. It is a semimetal or a poor metal, with a plasma energy of 1.5 eV in PBEsol, whose few carriers depend too much on the functional and the mesh.", "The run's numbers follow all the same. They may be far off.", "The DFT code relaxed the crystal again in PBEsol, where its volume is 1.8% smaller. Linear response gave its harmonic phonons and their coupling to the electrons, with spin–orbit coupling, on a mesh that stands for a supercell 11 Å wide. The electrons' smearing of 0.4 eV, with which the phonons were calculated, can hide a weak charge-density wave. For the sums over the Fermi surface, the phonons and their coupling were interpolated onto a much denser mesh.", "By the Boltzmann equation, phonons give a perfect crystal 342 μΩ cm at 300 K, as the inverse of its mean conductivity. It is 241 in the plane of a and b, and 2152 along c.", "Carriers, in PBEsol: a plasma energy of 1.50 eV, 0.11 states per eV per atom at the Fermi level, and a root mean square speed of 0.43 × 10⁶ m/s. The plasma energy is a root mean square over directions. It is 1.80 in the plane of a and b, and 0.527 along c.", "Scattering: λ = 0.61, and λ_tr = 0.92 with each collision counted by how much it turns the current. Half of λ_tr comes from phonons under 3.6 meV. Phonons this soft may be real, or too soft. In our test, r²SCAN gave Cd such phonons, and two to three times its measured resistivity. The lifetime, by Drude's formula, is 6.37 fs.", "In μΩ cm, the resistivity is 1207 λ_tr over the square of the plasma energy in eV, times 0.99 for how fully 300 K excites the phonons, and times 0.70 for the rest: the current favours the states that scatter least, and the bands change within kT of the Fermi level. With only the temperature and the phonons' excitation changed, as in Ziman's formula, it rises by 0.337% per K at 300 K, and falls to 82.2 μΩ cm at 77 K, where that formula errs high. Half of the resistivity at 77 K comes from phonons under 3.4 meV.", "The mean free path, weighted by the current, is 3.23 nm. A square wire 8 nm wide along a, the best of three directions at right angles, would have 301 μΩ cm, if its walls scatter every electron diffusely. Wires in other directions may differ: in our two tests on cubic metals, they gave up to 7% more in NiAl, and about twice as much in ReO₃.", "By Drude's formula, the resistivity is scaled from the plasma energy on the Fermi surface's mesh to the converged one. The mean free path isn't scaled, and its change with the mesh isn't given. With an eighth of the points on the mesh for the Fermi surface, the resistivity comes out 7% lower, and changes by up to 7% along single directions, and the wire's differs by 5%. That is usually mostly the coarser mesh's own error, and no error bar. The full mesh's density of states is within 3% of the converged one. The phonons' own mesh wasn't refined. At q = (0, 0, 0.5), q = (0.5, 0, 0.5) and q = (0.5, 0.5, 0.5) in the reciprocal axes of the cell that is given, where a distortion would double the primitive cell, the phonons are merely interpolated, so an instability there could be missed. Plainly interpolated, some phonons would be imaginary, and only their correction on a finer mesh of k-points makes them real, so λ is rougher than usual.", "The remaining notes are on the crystal's structure and ground state.", "The crystal lies 9 meV per atom above another structure of this formula, one built by analogy with a form of NaCdSb, in space group Pnma."], "on_the_method": {"known_error": "In our tests on 16 heavy metals it gave 0.6 to 1.3 times the measured resistivities, and typically 0.85 times. Those runs had passed the checks that this one failed."}}, "run_times": {"this_property": ["PBEsol single point, 2 runs (6 atoms): 5 s (75 k-points) and 12 s (640 k-points) on 4 vCPUs (Intel Xeon).", "PBEsol relaxation (6 atoms, 294 k-points, 6 steps): 14 s on 4 vCPUs (Intel Xeon).", "PBEsol+SOC DFPT electron–phonon coupling with its ground state, Boltzmann resistivity and Eliashberg equations (6 atoms, 216 k-points, 8-point q-mesh, 4,096-point fine k- and q-mesh): 6.3 h on 60 vCPUs (Intel Xeon).", "Together these used 376 vCPU-hours."]}}